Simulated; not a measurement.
{"formula": "K2Th2S5", "space_group": "Cmce", "property": "effective masses", "method": {"name": "r²SCAN+rVV10 without spin–orbit coupling or phonons, as the bare bands' conductivity masses, averaged over each edge's carriers at 300 K", "program": "The DFT code and BoltzTraP2 26.3.1", "known_error": "We have no test on the bands of thorium, whose masses depend strongly on the functional."}, "notes": ["A carrier's mass is the harmonic mean over directions.", "The distance to the next band is the least at one k-point, among the states within 0.1 eV of the edge.", "Values are capped at 50 mₑ. A heavier mass is only rough, and the interpolation's noise can make it far too light.", "In reality an actinide's 5f bands are much changed by spin–orbit coupling and by correlation, which are left out, so the figures for any edge that is made of them are only a rough guide.", "Coordinates of k are in the reciprocal axes of the conventional cell.", "The remaining notes are on the crystal's structure and ground state.", "The gap in r²SCAN+rVV10 is typically 20 to 30% too narrow, by our tests.", "With spin–orbit coupling a gap in r²SCAN+rVV10 is usually too narrow, so it needn't be nearer the real one than the gap without."], "values": {"electron_mass_mₑ": 0.81, "electron_masses_by_direction_mₑ": {"along c": 0.56, "along b": 0.56, "along a": 9.9}, "electron_density_of_states_mass_mₑ": 1.2, "effective_density_of_conduction_states_at_300_K_per_cm3": 3.5e+19, "conduction_bottom_at": "zone-boundary point k = (1, 0, 0)", "distance_to_the_next_conduction_band_eV": 1.1, "hole_mass_mₑ": 1.1, "hole_masses_by_direction_mₑ": {"along b": 0.72, "along c": 0.73, "along a": "over 50"}, "hole_density_of_states_mass_mₑ": 3.1, "effective_density_of_valence_states_at_300_K_per_cm3": 1.4e+20, "valence_top_at": "Γ", "distance_to_the_next_valence_band_eV": 0.0}, "structure": {"cell": {"a": 15.236, "b": 7.846, "c": 7.852}, "sites": [["K", "8d", 0.2062, 0, 0], ["Th", "8f", 0, 0.1643, 0.3357], ["S", "4a", 0, 0, 0], ["S", "16g", 0.1155, 0.1452, 0.6449]], "relaxed_in": "r²SCAN+rVV10", "starting_structure": "a calculated one from the Alexandria database"}, "ground_state": {"method": "r²SCAN+rVV10", "program": "dft", "energy_above_hull_meV_per_atom": 22, "magnetic_order": "none"}, "notes_on_the_results": {"notes": ["The valence band comes within 0.02 eV of its top at the zone-boundary point k = (1, 0, 0) too.", "Holes, whose edge lies at Γ: 0.72 mₑ along b, 0.73 along c and 80 along a, with a harmonic mean of 1.08. Their band comes within 0.02 eV of that edge at the zone-boundary point k = (1, 0, 0), where the gap counts as direct. Their density-of-states mass, with all bands and valleys, is 3.10 mₑ. At the edge's own wavevector, the next band lies 0.02 eV lower. Among the states within 0.1 eV of the edge, that vertical distance falls to zero."]}, "run_times": {"this_property": ["r²SCAN+rVV10 single point with band energies, 6 runs (18 atoms, 3×3×3 k-mesh): from 14 s (bands at 250 k-points) to 1.7 min (bands at 320 k-points) on 16 vCPUs, summing to 3.7 min.", "BoltzTraP2, band interpolation and Boltzmann transport (18 atoms, 4 bands, 715 irreducible k-points): 20 s on 4 vCPUs (Intel Xeon).", "Together these used 60 vCPU-minutes."]}}